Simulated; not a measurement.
{"formula": "C6H20N2S6", "space_group": "P2/c", "property": "orbital make-up of the electronic states", "method": {"name": "r²SCAN+rVV10, with Löwdin's projections of the states", "program": "our DFT code", "known_error": "In our tests on 61 crystals, our DFT code and VASP agreed within 0.05 eV on a centre and 1 point on a share nine times in ten, but another choice of orbitals often changes a share by 10 to 60% of itself, and typically moves a centre by 0.1 eV, or by 0.3 for an early metal's d and 0.7 for a metal's p."}, "notes": ["Our DFT code projects the states on free atoms' orbitals, made orthogonal by Löwdin's method, and our own script averages over energy, so counts and shares are approximate.", "A shell's centre is the mean energy of the middle 80% of its filled states, over all its element's atoms, and its marks are the means around their 10% and 90% points. Its count includes its share of the bonds, so a formally empty shell has one too.", "What a shell has below the lowest energy that is counted, as in the 2s bands of N, O and F, is left out, so its count can be short.", "Energies are from the valence-band top, and states are counted down to −12 eV. A shell may have gaps between its marks, so its centre is a mean and needn't be a level. Weight in a distant band can pull a mark far out, and the centre too.", "The shares of the highest filled and the lowest empty state are means over any states that are degenerate with them. Those within 0.3 eV can differ, since a flatter band nearby can outweigh that state.", "The rest of the states lies in shells that aren't named, such as most elements' outer s, or in no orbital, as between the atoms.", "The remaining notes are on the crystal's structure and ground state.", "In a crystal of molecules, the gap in r²SCAN+rVV10 was typically 35 to 45% narrower than by G₀W₀ in our tests."], "values": {"filled_shells": {"C 2p": {"electrons_per_atom": 3.1, "centre_eV": -6.5, "lower_mark_eV": -8.9, "upper_mark_eV": -5.3}, "H 1s": {"electrons_per_atom": 0.6, "centre_eV": -6.33, "lower_mark_eV": -9.0, "upper_mark_eV": -5.3}, "N 2p": {"electrons_per_atom": 2.6, "centre_eV": -7.73, "lower_mark_eV": -9.8, "upper_mark_eV": -4.9}, "S 3p": {"electrons_per_atom": 4.1, "centre_eV": -3.06, "lower_mark_eV": -6.4, "upper_mark_eV": -0.5}}, "shares_within_0.3_eV_of_the_valence_band_top_percent": {"S 3p": 91, "N 2p": 2, "H 1s": 2, "C 2p": 1, "the rest": 4}, "shares_within_0.3_eV_of_the_conduction_band_bottom_percent": {"S 3p": 74, "H 1s": 2, "C 2p": 1, "the rest": 22}, "shares_of_the_highest_filled_state_percent": {"S 3p": 93, "N 2p": 2, "C 2p": 1, "H 1s": 1, "the rest": 3}, "shares_of_the_lowest_empty_state_percent": {"S 3p": 69, "H 1s": 4, "C 2p": 1, "the rest": 25}}, "structure": {"cell": {"a": 10.18, "b": 5.584, "c": 13.137, "beta": 97.96}, "sites": [["C", "4g", 0.0907, 0.1178, 0.389], ["C", "4g", 0.1961, 0.2477, 0.9662], ["C", "4g", 0.3239, 0.0359, 0.3759], ["H", "4g", -0.0064, 0.0329, 0.3817], ["H", "4g", 0.0977, 0.3251, 0.9646], ["H", "4g", 0.095, 0.2463, 0.3271], ["H", "4g", 0.1135, 0.207, 0.4633], ["H", "4g", 0.1643, 0.1693, 0.8122], ["H", "4g", 0.2269, 0.1581, 0.0393], ["H", "4g", 0.2674, 0.3867, 0.9541], ["H", "4g", 0.3158, 0.1515, 0.3086], ["H", "4g", 0.3532, 0.1393, 0.4457], ["H", "4g", 0.3945, 0.1073, 0.8685], ["N", "4g", 0.1917, 0.0712, 0.8815], ["S", "4g", 0.1412, 0.3892, 0.6829], ["S", "4g", 0.3202, 0.2832, 0.6441], ["S", "4g", 0.4586, 0.4515, 0.1713]], "relaxed_in": "r²SCAN+rVV10", "starting_structure": "a calculated one from the Materials Project"}, "ground_state": {"method": "r²SCAN+rVV10", "program": "our DFT code", "energy_above_hull_meV_per_atom": 81, "magnetic_order": "none"}, "run_times": {"this_property": ["Our DFT code, r²SCAN+rVV10 single point with density of states (68 atoms, 45 k-points, 300-point k-mesh for the density of states): 2.5 min on 16 vCPUs (Intel Xeon)."]}}